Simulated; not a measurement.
{"formula": "Y2(SO4)3", "space_group": "C2/c", "property": "band gap", "method": {"name": "HSE06, without phonons or spin–orbit coupling, but for the values that name the coupling", "program": "dft"}, "notes": ["HSE06's band edges were sought on its k-mesh, at points where the ground state's bands lie at or near their edges, and where its own levels pointed to a narrower gap. So a place that symmetry doesn't fix is usually taken from those bands, and is only rough.", "Coordinates of k are in the reciprocal axes of the conventional cell."], "values": {"band_gap_eV": 7.38, "gap_type": "indirect", "valence_top_at": "Γ", "conduction_bottom_at": "near k = (1.28, 0.07, −0.39)", "least_direct_gap_eV": 7.42, "least_direct_gap_at": "near k = (1, 0.4, 0)", "band_gap_with_spin_orbit_eV": 7.37}, "structure": {"cell": {"a": 21.26, "b": 6.555, "c": 6.863, "beta": 110.02}, "sites": [["Y", "8f", 0.1338, 0.153, 0.1144], ["S", "4e", 0, 0.1592, 0.25], ["S", "8f", 0.1814, 0.3107, 0.6666], ["O", "8f", 0.0376, 0.2866, 0.1516], ["O", "8f", 0.0488, 0.0257, 0.4016], ["O", "8f", 0.1458, 0.4964, 0.1062], ["O", "8f", 0.149, 0.1821, 0.7872], ["O", "8f", 0.1751, 0.1855, 0.481], ["O", "8f", 0.2488, 0.1547, 0.2079]], "relaxed_in": "r²SCAN", "starting_structure": "a guess, made by putting other elements into another crystal's structure, and relaxing or resizing it with learned potentials"}, "ground_state": {"method": "r²SCAN", "program": "dft", "energy_above_hull_meV_per_atom": 0, "band_gap_eV": 6.11, "magnetic_order": "none"}, "notes_on_the_results": {"notes": ["The gap with spin–orbit coupling is HSE06's, less the 0.01 eV that the coupling takes from the gap in r²SCAN on this structure."], "on_the_method": {"known_error": "In our tests on 19 crystals other than halides to which it gave over 6 eV, HSE06 missed the measured gap, mostly an edge of absorption, by 0.65 eV on average, and was usually too narrow."}}, "run_times": {"this_property": ["HSE06 single point with band energies (34 atoms, 15 k-points, bands at 9 k-points): 26 s on 16 vCPUs (AMD EPYC).", "r²SCAN+SOC single point with band energies (34 atoms, 24 k-points, with a search for the band edges over many further k-points): 47 s on 16 vCPUs (Intel Xeon).", "Together these used 19 vCPU-minutes.", "Of these, the runs added for a study of the band edges with spin–orbit coupling (methods run: r²SCAN+SOC) used 13 vCPU-minutes.", "A calculation may also rest on runs that weren't added for it."]}}